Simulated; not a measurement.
{"formula": "Y3Zr2N4", "space_group": "P-3m1", "property": "Bader charges", "method": {"name": "r²SCAN+rVV10, with Bader's analysis of the density", "program": "our DFT code", "known_error": "In our tests on over 100 crystals, our DFT code's and VASP's mean charges of an element differed by 0.01 e in the median, and by about 0.3 e at most, in perchlorates, where our DFT code's match a calculation with all the electrons."}, "notes": ["Sites are numbered by element in the order of the structure's list, and are given only where an element's atoms differ by 0.05 e or more.", "A Bader charge is not an oxidation state: in a salt it's usually smaller, and in an alloy it also counts how the atoms share the space.", "Our own script averages the atoms' charges, and gives any maximum of the density on a bond between two like atoms of a non-metal or metalloid to those atoms.", "Electrons between the atoms, as in an electride, count as an atom's unless the density has a maximum there."], "caution": "The crystal's structure or ground state is in some doubt; see the notes after the results.", "structure": {"cell": {"a": 3.352, "c": 13.969}, "sites": [["Y", "1a", 0, 0, 0], ["Y", "2d", "1/3", "2/3", 0.386], ["Zr", "2d", "1/3", "2/3", 0.8037], ["N", "2c", 0, 0, 0.2848], ["N", "2d", "1/3", "2/3", 0.1033]], "relaxed_in": "r²SCAN+rVV10", "starting_structure": "a calculated one from the Alexandria database"}, "values": {"mean_charges_e": {"Y": 1.33, "Zr": 2.07, "N": -1.97}, "charges_of_unlike_sites_e": {"Y1": 1.87, "Y2": 1.07}, "mean_basin_volumes_Å3": {"Y": 17.8, "Zr": 11.8, "N": 14.1}, "electrons_outside_the_atoms_per_formula_unit": 0.25}, "ground_state": {"method": "r²SCAN+rVV10", "program": "our DFT code", "energy_above_hull_meV_per_atom": 44, "magnetic_order": "antiferromagnetic"}, "notes_on_the_results": {"notes": ["The density has maxima away from the nuclei, whose 0.25 electrons per formula unit belong to no atom.", "The remaining notes are on the crystal's structure and ground state.", "Only some starts reach its moments, and DFT often gives such a metal moments that the real one lacks, so this one's may not be real."]}, "run_times": {"this_property": ["Our DFT code, r²SCAN+rVV10 single point with Bader charges (9 atoms, 900 k-points, spin-polarised): 34 s on 16 vCPUs (AMD EPYC)."]}}